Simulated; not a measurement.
{"formula": "Ni2VSe4", "space_group": "P-42m", "property": "magnetic ground state among collinear orders", "method": {"name": "r²SCAN+rVV10", "program": "dft", "known_error": "On metals of V to Ni other than oxides and halides in our tests, it told rightly whether a magnet has a net moment or is an antiferromagnet in 82 of 96, made strong magnets' net moments 14% too large on average, and gave moments to 13 of 22 that have no magnetic order. Its competing phases and elements may have used any of our builds. Put on one zero, their energies agreed within 0.13 meV per atom in nine of ten, but about one magnetic run in fifty ended in another state."}, "notes": ["The moments are spins alone, and a site's is that within a sphere whose radius is about 0.4 of its atom's shortest bond.", "Plain r²SCAN's moments in the antiferromagnetic metals that we tested were about right where the measured ones are large, but 1 to 2 μB too high where those are about 2 μB or less. Plain r²SCAN also gives moments, small or large, to many metals that have no magnetic order."], "caution": "Some of these results are doubtful; see the notes after them.", "values": {"magnetic_order": "antiferromagnetic", "kind_of_order_is_decided_in_this_method": true, "net_moment_μB_per_formula_unit": 0.0, "site_moments_μB": {"Ni": [0.95, -0.95], "V": [0.15, -0.15], "Se": [0.14, -0.14]}, "list_of_orders": [{"order": "the ground state's order (spins opposed in none of the Ni–Ni pairs at 3.84 Å, all at 5.35 Å and none at 5.43 Å)", "energy_meV_per_magnetic_atom": -18.1}, {"order": "parallel spins", "energy_meV_per_magnetic_atom": 0}, {"order": "spins opposed in half of the Ni–Ni pairs at 3.84 Å, none at 5.35 Å and half at 5.43 Å", "energy_meV_per_magnetic_atom": 27}, {"order": "spins opposed in half of the Ni–Ni pairs at 3.84 Å, none at 5.35 Å and all at 5.43 Å", "energy_meV_per_magnetic_atom": 30}, {"order": "spins opposed in all of the Ni–Ni pairs at 3.84 Å, all at 5.35 Å and none at 5.43 Å (0.5 to 0.8 μB on Ni)", "energy_meV_per_magnetic_atom": 71}]}, "structure": {"cell": {"a": 5.427, "c": 5.314}, "sites": [["Ni", "2e", 0.5, 0, 0], ["V", "1a", 0, 0, 0], ["Se", "4n", 0.2458, 0.2458, 0.2496]], "relaxed_in": "r²SCAN+rVV10", "starting_structure": "a calculated one from the Alexandria database"}, "ground_state": {"method": "r²SCAN+rVV10", "program": "dft", "energy_above_hull_meV_per_atom": 105}, "notes_on_the_results": {"notes": ["By their coarse meshes of k-points, the list's energies can be several meV off.", "Spins are parallel out to 3.84 Å, and opposed in all of the Ni–Ni pairs at 5.31 Å and in none at 5.43 Å. The spins form alternating (001) layers, 5.3 Å apart.", "This is the lowest state found from ten collinear starts. The list's distances and energies, per Ni, are from rougher runs with fewer k-points, on the structure relaxed from parallel spins. With the two compared states relaxed and with the full k-points, this state lies 18.1 meV per Ni below parallel spins. The list leaves out further states, from +45 up.", "The ground state's bands, in r²SCAN+rVV10, touch or overlap only slightly, and that functional can close a real gap."]}}